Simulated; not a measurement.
{"formula": "C12H12O7", "space_group": "P-1", "property": "orbital make-up of the electronic states", "method": {"name": "r²SCAN+rVV10, with Löwdin's projections of the states", "program": "our DFT code", "known_error": "In our tests on 61 crystals, our DFT code and VASP agreed within 0.05 eV on a centre and 1 point on a share nine times in ten, but another choice of orbitals often changes a share by 10 to 60% of itself, and typically moves a centre by 0.1 eV, or by 0.3 for an early metal's d and 0.7 for a metal's p."}, "notes": ["Our DFT code projects the states on free atoms' orbitals, made orthogonal by Löwdin's method, and our own script averages over energy, so counts and shares are approximate.", "A shell's centre is the mean energy of the middle 80% of its filled states, over all its element's atoms, and its marks are the means around their 10% and 90% points. Its count includes its share of the bonds, so a formally empty shell has one too.", "What a shell has below the lowest energy that is counted, as in the 2s bands of N, O and F, is left out, so its count can be short.", "Energies are from the valence-band top, and states are counted down to −12 eV. A shell may have gaps between its marks, so its centre is a mean and needn't be a level. Weight in a distant band can pull a mark far out, and the centre too.", "The shares of the highest filled and the lowest empty state are means over any states that are degenerate with them. Those within 0.3 eV can differ, since a flatter band nearby can outweigh that state.", "The rest of the states lies in shells that aren't named, such as most elements' outer s, or in no orbital, as between the atoms.", "The remaining notes are on the crystal's structure and ground state.", "In a crystal of molecules, the gap in r²SCAN+rVV10 was typically 35 to 45% narrower than by G₀W₀ in our tests."], "values": {"filled_shells": {"C 2p": {"electrons_per_atom": 2.5, "centre_eV": -5.38, "lower_mark_eV": -9.2, "upper_mark_eV": -1.3}, "H 1s": {"electrons_per_atom": 0.6, "centre_eV": -5.76, "lower_mark_eV": -9.9, "upper_mark_eV": -2.8}, "O 2p": {"electrons_per_atom": 4.5, "centre_eV": -4.57, "lower_mark_eV": -9.0, "upper_mark_eV": -1.3}}, "shares_within_0.3_eV_of_the_valence_band_top_percent": {"C 2p": 50, "O 2p": 45, "H 1s": 2, "the rest": 2}, "shares_within_0.3_eV_of_the_conduction_band_bottom_percent": {"C 2p": 71, "O 2p": 21, "H 1s": 4, "the rest": 4}, "shares_of_the_highest_filled_state_percent": {"C 2p": 67, "O 2p": 29, "H 1s": 3, "the rest": 1}, "shares_of_the_lowest_empty_state_percent": {"C 2p": 74, "O 2p": 18, "H 1s": 3, "the rest": 5}}, "structure": {"cell": {"a": 4.989, "b": 7.662, "c": 14.872, "alpha": 88.29, "beta": 84.86, "gamma": 73.35}, "sites": [["C", "2i", 0.0206, 0.4157, 0.1577], ["C", "2i", 0.0295, 0.961, 0.2424], ["C", "2i", 0.0692, 0.8486, 0.7732], ["C", "2i", 0.1241, 0.2071, 0.4327], ["C", "2i", 0.1355, 0.1161, 0.6969], ["C", "2i", 0.1459, 0.6532, 0.5377], ["C", "2i", 0.2332, 0.4534, 0.0873], ["C", "2i", 0.292, 0.8365, 0.1994], ["C", "2i", 0.3182, 0.7439, 0.7292], ["C", "2i", 0.3865, 0.0151, 0.6535], ["C", "2i", 0.454, 0.8984, 0.1214], ["C", "2i", 0.4763, 0.8277, 0.6701], ["H", "2i", 0.0352, 0.4831, 0.2205], ["H", "2i", 0.0609, 0.2613, 0.6842], ["H", "2i", 0.0702, 0.0923, 0.4044], ["H", "2i", 0.1917, 0.5274, 0.8631], ["H", "2i", 0.2379, 0.1571, 0.4923], ["H", "2i", 0.3049, 0.6335, 0.006], ["H", "2i", 0.3182, 0.9569, 0.0679], ["H", "2i", 0.3952, 0.5982, 0.7395], ["H", "2i", 0.3739, 0.2162, 0.9042], ["H", "2i", 0.4808, 0.6273, 0.458], ["H", "2i", 0.4641, -0.0076, 0.8583], ["H", "2i", 0.5118, 0.0819, 0.6099], ["O", "2i", 0.0921, 0.2246, 0.1687], ["O", "2i", 0.1488, 0.6153, 0.0504], ["O", "2i", 0.2181, 0.4979, 0.5682], ["O", "2i", 0.2824, 0.2858, 0.369], ["O", "2i", 0.294, 0.7203, 0.4762], ["O", "2i", 0.3728, 0.679, 0.2273], ["O", "2i", 0.4611, 0.3425, 0.068]], "relaxed_in": "r²SCAN+rVV10", "starting_structure": "a measured one from the Crystallography Open Database"}, "ground_state": {"method": "r²SCAN+rVV10", "program": "our DFT code", "energy_above_hull_meV_per_atom": 213, "magnetic_order": "none"}, "notes_on_the_results": {"notes": ["The remaining notes are on the crystal's structure and ground state.", "Its volume ends 8% smaller than in the measured structure from which it began. The calculation leaves out thermal and zero-point expansion."]}, "run_times": {"this_property": ["Our DFT code, r²SCAN+rVV10 single point with density of states (62 atoms, 72 k-points, 384-point k-mesh for the density of states): 3.8 min on 16 vCPUs (Intel Xeon)."]}}